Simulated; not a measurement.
{"formula": "Rb2CaNpO6", "space_group": "Fm-3m", "property": "orbital make-up of the electronic states", "method": {"name": "r²SCAN, with Löwdin's projections of the states", "program": "our DFT code", "known_error": "In our tests on 61 crystals, our DFT code and VASP agreed within 0.05 eV on a centre and 1 point on a share nine times in ten, but another choice of orbitals often changes a share by 10 to 60% of itself, and typically moves a centre by 0.1 eV, or by 0.3 for an early metal's d and 0.7 for a metal's p."}, "notes": ["Our DFT code projects the states on free atoms' orbitals, made orthogonal by Löwdin's method, and our own script averages over energy, so counts and shares are approximate.", "A shell's centre is the mean energy of the middle 80% of its filled states, over all its element's atoms, and its marks are the means around their 10% and 90% points. Its count includes its share of the bonds, so a formally empty shell has one too.", "What a shell has below the lowest energy that is counted, as in the 2s bands of N, O and F, is left out, so its count can be short.", "Energies are from the Fermi level, and states are counted down to −12 eV, or −17 for Rb 4p. A shell may have gaps between its marks, so its centre is a mean and needn't be a level. Weight in a distant band can pull a mark far out, and the centre too.", "In reality the 5f states of Np are much changed by spin–orbit coupling and by correlation, which are left out, so their figures are only a rough guide.", "Densities of states are of both spins, and are converged to about 5%, except beside narrow peaks and in dips. Those at the Fermi level are averaged over about 0.1 eV, so beside a steep edge they take in its tail.", "The empty d shell of Rb isn't projected on, though those of Ca, Sr and Ba are. So the other atoms' figures take in part of that weight, and can read up to about a fifth higher than they would beside one of those three.", "The rest of the states lies in shells that aren't named, such as most elements' outer s, or in no orbital, as between the atoms. Most metals' empty p shells aren't projected on, so their neighbours' counts and shares take in part of that weight.", "The empty d shell of Ca is projected on for the shares, and not for the counts.", "The d shells of Ca and Np are wide enough to take in part of the neighbours' states, so their weight in the filled states and at the Fermi level can be too high.", "These states are calculated without spin–orbit coupling, which would split Rb 4p.", "The remaining notes are on the crystal's structure and ground state.", "Without a U, r²SCAN can turn an insulating oxide or halide with moments into a metal.", "r²SCAN can give a metal moments that are too large, or that the real one lacks, and can choose the wrong order."], "caution": "The crystal's structure or ground state is in some doubt; see the notes after the results.", "structure": {"cell": {"a": 8.666}, "sites": [["Rb", "8c", 0.25, 0.25, 0.25], ["Ca", "4a", 0, 0, 0], ["Np", "4b", 0.5, 0.5, 0.5], ["O", "24e", 0.2703, 0, 0]], "relaxed_in": "r²SCAN", "starting_structure": "a calculated one from the Alexandria database"}, "values": {"filled_shells": {"Rb 4p": {"electrons_per_atom": 5.9, "centre_eV": -8.81, "lower_mark_eV": -8.9, "upper_mark_eV": -8.6}, "Np 6d": {"electrons_per_atom": 1.8, "centre_eV": -3.06, "lower_mark_eV": -4.9, "upper_mark_eV": -2.7}, "Np 5f": {"electrons_per_atom": 3.6, "centre_eV": -2.13, "lower_mark_eV": -2.6, "upper_mark_eV": -1.0}, "O 2p": {"electrons_per_atom": 4.7, "centre_eV": -1.88, "lower_mark_eV": -3.3, "upper_mark_eV": -0.3}}, "states_at_the_fermi_level_per_eV_per_atom": 0.91, "mean_states_per_eV_per_atom_in_ranges_from_the_fermi_level": {"−1.5 to 0 eV": 0.73, "−0.3 to 0 eV": 0.83, "0 to 0.3 eV": 0.33, "0 to 1.5 eV": 0.2}, "shares_at_the_fermi_level_percent": {"O 2p": 84, "Np 5f": 7, "Ca 3d": 1, "the rest": 8}, "states_at_the_fermi_level_per_eV_per_atom_of_its_element": {"Ca 3d": 0.11, "Np 6d": 0.002, "Np 5f": 0.6, "O 2p": 1.27}}, "ground_state": {"method": "r²SCAN", "program": "our DFT code", "energy_above_hull_meV_per_atom": 90, "magnetic_order": "ferromagnetic", "kind_of_order_is_decided_in_this_method": false}, "notes_on_the_results": {"notes": ["Within 1.5 eV of the Fermi level the density of states, per eV and atom and averaged over about 0.1 eV, is highest (1.67) at −0.35 eV. It stays above half of that from −0.83 to −0.23 eV. Unaveraged, it is under 0.002, as in a gap or a very light band, from about +0.12 to +1.27 eV.", "The remaining notes are on the crystal's structure and ground state.", "The magnetic order is undecided, since a rougher run with opposed spins, which are slight within the atomic spheres, ended near or below parallel spins and wasn't followed up.", "Spin–orbit coupling takes the ground state's largest spin moment from 0.16 to 0.10 μB."]}, "run_times": {"this_property": ["Our DFT code, r²SCAN single point with density of states, 2 runs (10 atoms, 7×7×7 k-mesh, 13×13×13 k-mesh for the density of states, spin-polarised): 13 to 24 s each on 16 vCPUs (Intel Xeon).", "Of these, the runs added for the analysis of the shells (methods run: r²SCAN) used 3.5 vCPU-minutes.", "Of these, the runs added for the analysis of the Fermi level (methods run: r²SCAN) used 6.4 vCPU-minutes.", "A calculation may also rest on runs that weren't added for it."]}}